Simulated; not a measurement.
{"formula": "Ca3AgSn12", "space_group": "P4/mmm", "property": "orbital make-up of the electronic states", "method": {"name": "r²SCAN, with Löwdin's projections of the states", "program": "our DFT code", "known_error": "In our tests on 61 crystals, our DFT code and VASP agreed within 0.05 eV on a centre and 1 point on a share nine times in ten, but another choice of orbitals often changes a share by 10 to 60% of itself, and typically moves a centre by 0.1 eV, or by 0.3 for an early metal's d and 0.7 for a metal's p."}, "notes": ["Our DFT code projects the states on free atoms' orbitals, made orthogonal by Löwdin's method, and our own script averages over energy, so counts and shares are approximate.", "A shell's centre is the mean energy of the middle 80% of its filled states, over all its element's atoms, and its marks are the means around their 10% and 90% points. Its count includes its share of the bonds, so a formally empty shell has one too.", "Energies are from the Fermi level, and states are counted down to −12 eV, or −17 for Sn 5s and Sn 5p. A shell may have gaps between its marks, so its centre is a mean and needn't be a level. Weight in a distant band can pull a mark far out, and the centre too.", "Densities of states are of both spins, and are converged to about 5%, except beside narrow peaks and in dips. Those at the Fermi level are averaged over about 0.1 eV, so beside a steep edge they take in its tail.", "The rest of the states lies in shells that aren't named, such as most elements' outer s, or in no orbital, as between the atoms. Most metals' empty p shells aren't projected on, so their neighbours' counts and shares take in part of that weight.", "The empty d shell of Ca is projected on for the shares, and not for the counts.", "The d shell of Ca is wide enough to take in part of the neighbours' states, so its weight at the Fermi level can be too high.", "These states are calculated without spin–orbit coupling, which would split Sn 5p.", "The remaining notes are on the crystal's structure and ground state.", "r²SCAN puts grey tin, the reference for Sn, about 0.1 eV per atom too far below white tin, the metal (against the real difference in Mehl et al., arXiv:2010.07168). So a metal's formation energy can be about 0.1 eV too high for each Sn atom, as our fit to measured intermetallics also finds, with a wide scatter. That changes its energy above the hull only where elemental Sn is a competing phase."], "structure": {"cell": {"a": 4.719, "c": 18.901}, "sites": [["Ca", "1a", 0, 0, 0], ["Ca", "2g", 0, 0, 0.2495], ["Ag", "1b", 0, 0, 0.5], ["Sn", "1c", 0.5, 0.5, 0], ["Sn", "1d", 0.5, 0.5, 0.5], ["Sn", "2h", 0.5, 0.5, 0.254], ["Sn", "4i", 0, 0.5, 0.1258], ["Sn", "4i", 0, 0.5, 0.382]], "relaxed_in": "r²SCAN", "starting_structure": "a calculated one from the Alexandria database"}, "values": {"filled_shells": {"Ag 4d": {"electrons_per_atom": 9.9, "centre_eV": -4.78, "lower_mark_eV": -5.5, "upper_mark_eV": -4.0}, "Sn 5s": {"electrons_per_atom": 1.7, "centre_eV": -6.74, "lower_mark_eV": -9.7, "upper_mark_eV": -1.9}, "Sn 5p": {"electrons_per_atom": 2.6, "centre_eV": -2.93, "lower_mark_eV": -7.7, "upper_mark_eV": -0.6}}, "states_at_the_fermi_level_per_eV_per_atom": 0.37, "mean_states_per_eV_per_atom_in_ranges_from_the_fermi_level": {"−1.5 to 0 eV": 0.47, "−0.3 to 0 eV": 0.48, "0 to 0.3 eV": 0.27, "0 to 1.5 eV": 0.47}, "shares_at_the_fermi_level_percent": {"Sn 5p": 68, "Ca 3d": 13, "Sn 5s": 13, "Ag 4d": 1, "the rest": 5}, "states_at_the_fermi_level_per_eV_per_atom_of_its_element": {"Ca 3d": 0.26, "Ag 4d": 0.068, "Sn 5s": 0.063, "Sn 5p": 0.33}}, "ground_state": {"method": "r²SCAN", "program": "our DFT code", "energy_above_hull_meV_per_atom": 122, "magnetic_order": "none"}, "notes_on_the_results": {"notes": ["Within 1.5 eV of the Fermi level the density of states, per eV and atom and averaged over about 0.1 eV, is highest (0.57) at +0.65 eV. Within 1.5 eV of the Fermi level it is lowest (0.26) at +0.15 eV."]}, "run_times": {"this_property": ["Our DFT code, r²SCAN single point with density of states, 2 runs (16 atoms, 192 k-points, 784-point k-mesh for the density of states): 35 to 67 s each on 16 vCPUs.", "Of these, the runs added for the analysis of the shells (methods run: r²SCAN) used 18 vCPU-minutes.", "Of these, the runs added for the analysis of the Fermi level (methods run: r²SCAN) used 9.3 vCPU-minutes.", "A calculation may also rest on runs that weren't added for it."]}}